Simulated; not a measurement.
{"material": "amorphous SiO₂/largely crystalline HfO₂ with an oxide layer of 50% B and 50% Zr", "family": "dipole layers between amorphous silica and largely crystalline hafnia", "design": {"dopant": "B", "codopant": "Zr", "share": 50}, "added_cations_1e14_per_cm2": {"B": 3.63, "Zr": 3.63}, "method": "Learned potentials made this structure. NEP89 quenched the two films, and PET-MAD relaxed them, and then, with every mass set to 25 u, melted the middle of the stack at 5000 K, held it at 3200 K for 4.5 ps, cooled it to 1400 K in 9 ps and then to 100 K, and relaxed it. r²SCAN at 500 eV (PAW, Γ point, dipole correction) then relaxed it for up to 12 steps, towards 0.12 eV/Å. Atoms tagged 0 stayed where the potentials put them, and those tagged 2 moved as one body. The undoped stacks' and crystalline oxides' values were calculated beforehand in the DFT code, with the same PAW files. A threshold shift is the vacuum step of a blank, which is the same stack with a layer of HfO₂, less this stack's.", "check_against_measurements": "This method missed its check: for six elements, differences between mean shifts were 0.32 V off, where 0.25 was allowed and predicting no change gives 0.44. That supports a large change's direction, and not its size. The other quantities are unchecked. No measured shift was compared for B. No measured shift was compared for Zr.", "limits": "There is no silicon channel, gate metal or fixed charge, and the layer was put at the interface by hand. The potentials have no explicit long-range electrostatics. PET-MAD's energies favour large dipoles more than r²SCAN's do, so it probably exaggerates differences between layers. The slab's free faces can set its gap. The melt's height is fixed by an assumed volume for each oxide, which the added thickness mostly repeats.", "note": "This is one small glass. Its step scatters from glass to glass by 0.6 to 1.2 V, depending on the layer, so only the mean of many is a prediction. A state's shares are as the DFT code divides it among the atoms, and another division would give other shares.", "zero_of_the_shifts": "The blank only adds HfO₂ to HfO₂, which should shift nothing, yet its vacuum step lies 0.26 ± 0.05 V from that of the stack with no layer, for an unknown cause. So the zero of these shifts is unsure by about that much, and those from the blank were mostly more negative than the measured ones. This layer's mean shift is negative from the blank and positive from the stack with no layer, so the calculation doesn't show which way it moves a threshold.", "threshold_shift_of_all_cells_V": {"mean": -0.126, "standard_error": 0.064, "cells": 127, "mean_from_the_stack_with_no_layer": 0.138}, "r2SCAN": {"vacuum_step_hafnia_less_silica_eV": -1.558, "slab_gap_eV": 4.009, "highest_filled_state_shares": {"O": 0.94, "Si": 0.0, "Hf": 0.06, "B": 0.0, "Zr": 0.0}, "lowest_empty_state_shares": {"O": 0.43, "Si": 0.0, "Hf": 0.56, "B": 0.0, "Zr": 0.01}, "threshold_shift_V": -0.264, "largest_force_left_eV_per_angstrom": 0.098, "dopants": {"B": {"effective_coordination_number": 2.97, "oxygen_bond_angstrom": 1.37, "share_of_its_oxygens_on_Si": 0.17, "share_of_its_oxygens_on_Hf": 0.67}, "Zr": {"effective_coordination_number": 4.45, "oxygen_bond_angstrom": 2.029, "share_of_its_oxygens_on_Si": 0.35, "share_of_its_oxygens_on_Hf": 0.41}}, "Si_O_Si_bridges": 43, "oxygens_on_one_Si": 10, "O_O_bonds": 0}, "structure_from_the_learned_potentials": {"cell_angstrom": [10.5, 10.5, 29.0], "elements": "O O Si O O O O O O Si Si Si Si O O Si O Si O O O Si Si O O Si O O Si O O O O Si O Si Si O O Si O O O O O O O O Si O O O Si O O O O Si Si Si Si O Si Si O O O O O Si O O Hf O O Hf O Hf Hf O O O Hf Hf O O Hf O Hf O Hf O O O Hf O Hf O O O O O Hf O O O O O O O O O O O O O O O O Hf O O Hf Hf O O O Hf O O Hf Hf O O O Hf O O Hf Hf O Hf Hf Hf O B O B O O O B Zr Zr O O Zr O B O O Zr O O O O", "tags": "1100100101001000111011101110101010011110011010010110010101100001001110102121212121212111222222121111122122221112111121111112112222112222122121221111111111111111111111", "positions_angstrom": [[0.383, 3.166, 12.781], [4.138, 0.478, 10.664], [0.344, 5.976, 6.317], [9.718, 9.804, 5.505], [4.251, 3.038, 10.751], [4.152, 6.838, 8.004], [7.251, 0.693, 5.39], [8.873, 4.627, 11.561], [0.529, 8.757, 7.624], [7.047, 9.112, 13.092], [0.458, 9.596, 8.996], [3.5, 6.407, 6.577], [5.131, 6.755, 10.923], [6.832, 5.11, 6.867], [0.654, 3.058, 8.048], [5.507, 4.121, 6.735], [6.708, 10.447, 9.881], [9.631, 8.909, 11.377], [8.059, 5.698, 9.229], [6.113, 8.684, 8.009], [2.024, 2.089, 10.124], [5.142, 3.976, 9.831], [7.616, 5.167, 10.682], [4.323, 5.068, 6.12], [0.172, 10.041, 12.024], [1.38, 8.906, 11.668], [4.486, 6.804, 12.395], [5.189, 3.599, 8.243], [0.636, 2.093, 9.355], [5.562, 2.706, 5.863], [6.549, 2.332, 14.616], [8.28, 10.356, 7.593], [6.142, 1.428, 12.046], [6.818, 10.139, 8.276], [4.544, 0.043, 5.473], [3.269, 1.816, 11.095], [5.111, 9.969, 16.241], [2.408, 8.722, 12.864], [9.55, 9.232, 9.783], [5.759, 1.071, 6.027], [3.595, 9.379, 7.624], [6.734, 6.433, 11.235], [6.651, 3.885, 10.441], [9.48, 6.137, 7.246], [6.448, 0.685, 19.902], [8.721, 3.647, 7.597], [3.735, 7.748, 5.615], [1.692, 9.202, 10.068], [0.486, 8.895, 5.99], [9.932, 2.473, 10.397], [0.222, 7.694, 11.606], [1.92, 6.02, 6.794], [4.563, 8.34, 8.428], [8.47, 2.324, 12.724], [1.916, 9.595, 5.545], [4.603, 5.475, 10.096], [0.292, 7.362, 5.42], [5.655, 0.175, 11.101], [7.185, 1.569, 13.242], [8.717, 0.44, 6.121], [3.476, 9.358, 5.995], [0.119, 4.393, 5.838], [10.071, 3.192, 6.832], [9.584, 3.163, 11.852], [9.642, 1.796, 6.12], [0.574, 0.648, 8.62], [5.747, 5.283, 14.881], [2.79, 1.686, 12.613], [4.828, 0.789, 15.301], [8.234, 5.179, 7.734], [5.773, 9.451, 12.163], [5.866, 0.78, 7.623], [6.678, 5.982, 22.084], [0.429, 8.512, 19.184], [4.929, 7.096, 21.793], [10.418, 7.715, 17.192], [6.676, 4.609, 23.556], [8.159, 1.951, 19.276], [1.43, 3.319, 23.184], [7.977, 1.443, 17.387], [3.18, 4.61, 23.555], [6.99, 8.633, 19.62], [8.429, 8.569, 23.18], [6.874, 4.197, 15.996], [1.431, 9.824, 21.597], [0.59, 4.496, 15.219], [8.363, 5.347, 19.264], [9.066, 3.567, 18.812], [3.178, 5.982, 22.081], [3.178, 9.859, 23.556], [10.179, 0.736, 22.08], [10.179, 4.612, 23.557], [3.179, 2.169, 23.61], [6.679, 7.419, 23.609], [2.961, 7.135, 18.282], [1.43, 4.573, 21.6], [2.236, 8.635, 14.885], [10.274, 5.583, 20.054], [10.052, 0.98, 15.163], [3.038, 8.772, 19.477], [8.717, 4.384, 15.433], [8.427, 4.574, 21.601], [8.429, 3.318, 23.183], [2.89, 6.666, 14.867], [10.179, 2.17, 23.608], [3.178, 7.418, 23.606], [4.929, 1.847, 21.793], [10.179, 7.422, 23.608], [4.925, 7.34, 18.649], [5.494, 2.632, 16.687], [1.91, 8.225, 16.899], [8.427, 9.823, 21.596], [9.177, 9.414, 17.543], [9.848, 0.479, 19.87], [8.93, 7.101, 18.498], [1.178, 2.841, 18.65], [8.428, 7.098, 21.792], [1.762, 0.227, 14.769], [9.879, 6.417, 15.837], [5.108, 5.049, 19.027], [3.081, 5.824, 19.91], [6.643, 5.869, 20.087], [1.556, 10.171, 19.422], [6.678, 0.733, 22.083], [1.304, 5.844, 17.834], [4.764, 10.371, 17.807], [10.178, 9.862, 23.549], [1.43, 8.569, 23.18], [4.928, 9.82, 21.599], [1.43, 1.85, 21.793], [8.88, 8.971, 19.563], [1.421, 4.591, 19.464], [4.93, 4.571, 21.598], [6.68, 2.169, 23.609], [6.679, 9.86, 23.555], [4.929, 8.566, 23.182], [4.226, 8.813, 15.489], [8.428, 1.85, 21.792], [3.178, 0.733, 22.084], [5.126, 9.179, 19.54], [1.428, 7.099, 21.791], [4.87, 1.842, 18.939], [10.178, 5.984, 22.084], [4.93, 3.318, 23.182], [8.256, 8.721, 12.12], [1.556, 2.068, 17.574], [7.544, 0.052, 13.848], [5.534, 1.906, 15.543], [3.369, 0.758, 19.961], [6.635, 7.981, 14.111], [3.078, 3.75, 14.399], [0.452, 10.476, 15.09], [1.671, 2.397, 14.111], [2.49, 4.803, 15.9], [0.122, 9.122, 15.298], [2.015, 2.66, 16.428], [8.432, 0.047, 16.133], [6.4, 3.132, 19.344], [9.893, 5.09, 15.474], [6.825, 5.116, 17.702], [3.893, 5.455, 17.312], [4.916, 6.921, 14.271], [6.665, 9.636, 16.241], [3.807, 3.453, 19.101], [4.705, 8.106, 10.062], [1.503, 0.698, 17.735]]}, "structure_after_r2SCAN": {"cell_angstrom": [10.5, 10.5, 29.0], "elements": "O O Si O O O O O O Si Si Si Si O O Si O Si O O O Si Si O O Si O O Si O O O O Si O Si Si O O Si O O O O O O O O Si O O O Si O O O O Si Si Si Si O Si Si O O O O O Si O O Hf O O Hf O Hf Hf O O O Hf Hf O O Hf O Hf O Hf O O O Hf O Hf O O O O O Hf O O O O O O O O O O O O O O O O Hf O O Hf Hf O O O Hf O O Hf Hf O O O Hf O O Hf Hf O Hf Hf Hf O B O B O O O B Zr Zr O O Zr O B O O Zr O O O O", "tags": "1100100101001000111011101110101010011110011010010110010101100001001110102121212121212111222222121111122122221112111121111112112222112222122121221111111111111111111111", "positions_angstrom": [[0.448, 3.301, 12.655], [4.166, 0.494, 10.584], [0.344, 5.976, 6.317], [9.718, 9.804, 5.505], [4.27, 3.074, 10.696], [4.152, 6.838, 8.004], [7.251, 0.693, 5.39], [8.931, 4.739, 11.484], [0.529, 8.757, 7.624], [7.104, 9.209, 13.073], [0.458, 9.596, 8.996], [3.5, 6.407, 6.577], [5.156, 6.81, 10.948], [6.832, 5.11, 6.867], [0.654, 3.058, 8.048], [5.507, 4.121, 6.735], [6.749, 10.443, 9.874], [9.682, 8.928, 11.386], [8.031, 5.763, 9.196], [6.113, 8.684, 8.009], [2.036, 2.09, 10.093], [5.169, 4.03, 9.818], [7.631, 5.245, 10.659], [4.323, 5.068, 6.12], [0.226, 10.094, 11.957], [1.438, 8.964, 11.598], [4.566, 6.904, 12.444], [5.189, 3.599, 8.243], [0.643, 2.093, 9.339], [5.562, 2.706, 5.863], [6.595, 2.468, 14.462], [8.28, 10.356, 7.593], [6.15, 1.511, 11.925], [6.818, 10.139, 8.276], [4.544, 0.043, 5.473], [3.314, 1.84, 11.013], [5.145, 10.258, 16.042], [2.536, 8.874, 12.73], [9.566, 9.21, 9.788], [5.759, 1.071, 6.027], [3.595, 9.379, 7.624], [6.764, 6.506, 11.232], [6.676, 3.953, 10.436], [9.48, 6.137, 7.246], [6.54, 1.07, 19.538], [8.721, 3.647, 7.597], [3.735, 7.748, 5.615], [1.73, 9.209, 10.003], [0.486, 8.895, 5.99], [9.934, 2.508, 10.351], [0.298, 7.74, 11.624], [1.92, 6.02, 6.794], [4.563, 8.34, 8.428], [8.496, 2.469, 12.632], [1.916, 9.595, 5.545], [4.628, 5.521, 10.13], [0.292, 7.362, 5.42], [5.673, 0.205, 11.054], [7.203, 1.706, 13.087], [8.717, 0.44, 6.121], [3.476, 9.358, 5.995], [0.119, 4.393, 5.838], [10.071, 3.192, 6.832], [9.63, 3.277, 11.766], [9.642, 1.796, 6.12], [0.574, 0.648, 8.62], [5.92, 5.31, 14.719], [2.897, 1.742, 12.546], [4.783, 1.016, 15.042], [8.234, 5.179, 7.734], [5.813, 9.524, 12.16], [5.866, 0.78, 7.623], [6.738, 6.436, 21.761], [0.353, 8.894, 19.016], [4.989, 7.55, 21.47], [10.454, 8.109, 16.936], [6.736, 5.063, 23.233], [8.231, 2.365, 18.97], [1.49, 3.773, 22.861], [8.034, 2.097, 16.984], [3.239, 5.064, 23.232], [7.021, 8.957, 19.537], [8.489, 9.023, 22.857], [7.075, 4.289, 15.883], [1.491, 10.278, 21.275], [0.688, 4.825, 15.028], [8.416, 5.821, 18.962], [9.106, 4.004, 18.618], [3.237, 6.436, 21.759], [3.238, 10.313, 23.233], [10.239, 1.19, 21.757], [10.238, 5.066, 23.234], [3.239, 2.623, 23.288], [6.739, 7.872, 23.286], [3.147, 7.488, 17.898], [1.49, 5.027, 21.278], [2.357, 8.872, 14.728], [10.353, 6.055, 19.715], [10.175, 1.213, 14.898], [3.119, 9.017, 19.269], [8.84, 4.68, 15.234], [8.487, 5.028, 21.278], [8.489, 3.772, 22.861], [2.967, 6.918, 14.846], [10.239, 2.624, 23.285], [3.238, 7.872, 23.284], [4.989, 2.301, 21.471], [10.239, 7.875, 23.285], [5.076, 7.813, 18.183], [5.431, 2.832, 16.476], [1.946, 8.734, 16.795], [8.487, 10.277, 21.273], [9.229, 9.91, 17.249], [9.796, 0.976, 19.538], [8.892, 7.576, 18.158], [1.185, 3.316, 18.273], [8.488, 7.552, 21.47], [1.878, 0.435, 14.632], [9.955, 6.742, 15.639], [5.188, 5.325, 18.776], [3.199, 6.233, 19.578], [6.68, 6.271, 19.774], [1.682, 10.404, 19.131], [6.738, 1.187, 21.761], [1.44, 6.239, 17.515], [4.742, 10.702, 17.568], [10.238, 10.316, 23.227], [1.49, 9.023, 22.857], [4.988, 10.274, 21.276], [1.49, 2.304, 21.47], [8.87, 9.452, 19.256], [1.496, 5.023, 19.157], [4.99, 5.025, 21.276], [6.739, 2.622, 23.287], [6.739, 10.314, 23.232], [4.989, 9.02, 22.86], [4.325, 9.017, 15.384], [8.488, 2.303, 21.47], [3.238, 1.187, 21.762], [5.204, 9.524, 19.269], [1.488, 7.552, 21.469], [4.874, 2.194, 18.626], [10.238, 6.438, 21.762], [4.99, 3.772, 22.859], [8.314, 8.746, 12.14], [1.581, 2.413, 17.324], [7.623, 0.206, 13.699], [5.5, 2.121, 15.326], [3.409, 1.102, 19.662], [6.712, 8.135, 14.161], [3.154, 4.018, 14.165], [0.552, 10.681, 14.868], [1.788, 2.582, 13.95], [2.565, 5.006, 15.72], [0.212, 9.336, 15.05], [2.122, 2.887, 16.157], [8.458, 0.541, 15.876], [6.37, 3.509, 19.043], [9.996, 5.417, 15.28], [6.93, 5.421, 17.441], [4.055, 5.736, 17.036], [5.053, 6.992, 14.313], [6.723, 10.078, 16.101], [3.791, 3.791, 18.847], [4.705, 8.136, 10.066], [1.498, 1.069, 17.55]]}, "run_times": ["melt and quench of 2 cells with the learned potential PET-MAD, 64 runs (166 atoms): 2,030 to 6,661 s each on 4 vCPUs (AMD EPYC, Intel Xeon).", "r²SCAN relaxation, 127 runs (166 atoms): 93 to 760 s each on 16 vCPUs (AMD EPYC, Intel Xeon).", "HSE06 single point, 4 runs (166 atoms): 392 to 608 s each on 16 vCPUs (AMD EPYC)."]}